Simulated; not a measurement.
{"formula": "WCl5", "space_group": "C2/m", "property": "effective masses", "method": {"name": "r²SCAN+U+rVV10 without spin–orbit coupling or phonons, as the bare bands' conductivity masses, averaged over each edge's carriers at 300 K", "program": "The DFT code and BoltzTraP2 26.3.1"}, "notes": ["A carrier's mass is the harmonic mean over directions.", "The distance to the next band is the least at one k-point, among the states within 0.1 eV of the edge.", "A density-of-states mass is that of one band with both spins which would hold as many carriers.", "Spin–orbit coupling on its heavy atoms can change the masses markedly.", "The moments are held in their order, which a real crystal may have lost at 300 K. Another order, even of nearly the same energy, can halve or double a heavy mass.", "Values are capped at 50 mₑ. A heavier mass is only rough, and the interpolation's noise can make it far too light.", "These masses can depend strongly on the U, and with the same U two codes differed by a quarter in one of our tests. Real carriers in such a crystal may hop as small polarons, which are left out.", "Coordinates of k are in the reciprocal axes of the conventional cell.", "The remaining notes are on the crystal's structure and ground state.", "The magnetic orders were compared without spin–orbit coupling, which is strong on W, and can change which is lowest.", "r²SCAN+U+rVV10 can choose the wrong magnetic order, or give one to a crystal that really has none.", "A U can give moments to a compound with one d electron that really has none, as it does the metal SrVO₃, and VO₂, whose ions really pair."], "caution": "Some of these results are doubtful; see the notes after them.", "values": {"electron_mass_mₑ": 6.7, "electron_masses_by_direction_mₑ": {"along c": 3.3, "normal to the bc plane": 13, "along b": 14}, "electron_density_of_states_mass_mₑ": 4.9, "effective_density_of_conduction_states_at_300_K_per_cm3": 2.7e+20, "conduction_bottom_at": "Γ", "distance_to_the_next_conduction_band_of_its_spin_eV": 0.0, "distance_to_the_conduction_bottom_of_the_other_spin_eV": 0.59, "hole_mass_mₑ": 21, "hole_masses_by_direction_mₑ": {"along b": 12, "normal to the bc plane": 24, "along c": "over 50"}, "hole_density_of_states_mass_mₑ": 9.6, "effective_density_of_valence_states_at_300_K_per_cm3": 7.5e+20, "valence_top_at": "zone-boundary point k = (0, 0, 0.5)", "distance_to_the_next_valence_band_of_its_spin_eV": 0.0, "distance_to_the_valence_top_of_the_other_spin_eV": 1.0}, "structure": {"cell": {"a": 17.27, "b": 17.712, "c": 6.023, "beta": 95.94}, "sites": [["W", "4g", 0, 0.1076, 0], ["W", "8j", 0.1666, 0.3924, 0.5641], ["Cl", "4i", 0.078, 0, 0.859], ["Cl", "4i", 0.2573, 0, 0.2434], ["Cl", "4i", 0.4096, 0, 0.628], ["Cl", "8j", 0.078, 0.0949, 0.3245], ["Cl", "8j", 0.0787, 0.1943, 0.8591], ["Cl", "8j", 0.0859, 0.4049, 0.836], ["Cl", "8j", 0.0899, 0.3056, 0.37], ["Cl", "8j", 0.2438, 0.3058, 0.7578], ["Cl", "8j", 0.2475, 0.4052, 0.2927]], "relaxed_in": "r²SCAN+U+rVV10 (U = 3 eV on W)", "starting_structure": "a calculated one from the Materials Project"}, "ground_state": {"method": "r²SCAN+U+rVV10", "program": "dft", "energy_above_hull_meV_per_atom": 0, "magnetic_order": "ferromagnetic"}, "notes_on_the_results": {"notes": ["Holes, whose edge lies at the zone-boundary point k = (0, 0, 0.5): 11.5 mₑ along b, 24.0 normal to the bc plane and 73 along c, with a harmonic mean of 21.1. Their density-of-states mass, that of one band with both spins which would hold as many carriers as all their valleys do, is 9.60 mₑ. At the edge's own wavevector, the next band of its spin lies 0.07 eV lower. Among the states within 0.1 eV of the edge, that vertical distance falls to zero. The other spin's edge lies about 1.00 eV lower.", "HSE06 puts the valence top at zone-boundary point k = (0, 1, 0), so the holes' masses may differ from these.", "The remaining notes are on the crystal's structure and ground state.", "A U works against bonds between atoms of Mo or W, and favours moments in their place. In this crystal, atoms of Mo or W have moments, and their polyhedra share edges or faces. Not all such neighbours really bond. But if these do, their moments, their couplings and the gap may be false, and a form with shorter bonds may be more stable.", "The gap in r²SCAN+U+rVV10 may be too narrow, but a U on Mo or W can also open a gap in a crystal that is really a metal."], "on_the_method": {"known_error": "We have no test on magnets or on crystals of molecules or on bands as narrow as its electrons' and holes', whose masses depend strongly on the functional and the U, and whose real carriers often hop as small polarons."}}, "run_times": {"this_property": ["r²SCAN+U+rVV10 single point with band energies, 8 runs (36 atoms, 48 k-points, spin-polarised): from 90 s (bands at 24 k-points) to 4.7 min (bands at 160 k-points) on 16 vCPUs (Intel Xeon), summing to 25 min.", "BoltzTraP2, band interpolation and Boltzmann transport (36 atoms, 18 bands, 415 irreducible k-points): 5 s on 4 vCPUs (AMD EPYC).", "Together these used 6.7 vCPU-hours."]}}